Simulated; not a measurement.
{"material": "ZnO with Cd on 8.33% of the cation sites, as a (0001) film at -3% biaxial strain", "series": ["ZnO with 4 X on cation sites, in a cell of 48 formula units, as a film at -3% strain: the element X changes", "ZnO with 4 Cd on cation sites, in a cell of 48 formula units, as a film: the strain changes", "ZnO with n Cd on cation sites, in a cell of 48 formula units, as a film at -3% strain: the number n changes"], "method": "Plane-wave PAW DFT in our DFT code, with static nuclei, in a neutral periodic cell of 48 formula units, Zn44Cd4O48. Structures were searched with the learned potential PET-MAD, which also proposed the steps, and relaxed on r²SCAN+rVV10's forces at the k-point (¼, ¼, ¼). Values in r²SCAN, PBEsol and LDA are each relaxed again in that functional, on its own lattice, and HSE06's are single points on the r²SCAN+rVV10 structures. Energies, gaps and charges are taken on four k-points that include Γ, after a search for lower electronic states, which also tries spin in the main method, and in the others if the gap is narrow. A gap is between the last filled and the first empty level there, a defect's included. The smooth cutoff is centred at 570 eV, or 510 eV in HSE06. The film is a bulk cell with no surfaces, whose plane is held at this strain from the same composition's stress-free wurtzite phase (positive is tensile). Its height is free. The cations are in one fixed quasi-random arrangement. Coordinations are Hoppe's effective ones, with their weighted bond lengths. The dopants' and vacancies' sites aren't searched again in the reversed state, so it can differ in energy. Uniform reversal is a climbing elastic band on which the columns of atoms along c are held in step. The atoms are otherwise free. A barrier is its top over the starting state. That top wasn't tested for a second unstable direction, so a lower way may lie beside it. The polarisation is half the charge that a reversal moves along c, by Berry phases. Those phases, and the images' and the reversed state's energies, are at (¼, ¼, ¼). The steepest slope is the field along c at which the band's own path would run downhill throughout. Nothing is relaxed in a field, so it only estimates the intrinsic coercive field. Real films switch by nuclei and moving walls, at lower fields. The free path holds no atoms, and its barrier depends on the cell's size. It was searched with PET-MAD, on which its way between the saddles rests. The other methods have only the saddle that is highest in the main one.", "known_errors": ["The checks against measurements give mean differences, for r²SCAN+rVV10 unless another method is named. Our marks were set beforehand. A value's is in brackets, and changes between compositions or stresses have to be within 50% of their size, with 80% going the right way.", "The polarisation, against the remanent one of AlScN, AlBN, AlYN, AlGdN, GaScN and ZnMgO films: 7% off on 15 values (mark 10%); the changes are 37% off; 6 of 6 go the right way. This met our marks.", "The steepest slope of a uniform reversal's energy against its polarisation, in stress-free cells, against alloy films' coercive fields: 4.0 times as large on 9 values (mark 50%). This missed our marks. In clamped AlScN it's 6 times. Films switch by nuclei and moving walls.", "That slope's relative changes, against those of coercive fields: the changes are 39% off; 12 of 14 go the right way. This met our marks.", "Barriers have no measured values. Other dopants weren't checked, nor the effects of vacancies.", "VASP's r²SCAN+rVV10 differs by 1% on 6 barriers (of 228 meV per formula unit on average).", "In undoped crystals, on 24 barriers (of 409 meV per formula unit on average), the differences from the RPA are 3% for r²SCAN+rVV10, 4% for r²SCAN, 8% for PBEsol, 4% for LDA and 2% for HSE06.", "The free path is searched twice, the second time harder, and the lower sound one is kept. ", "Our DFT code warns that the Berry phases' mesh is coarse, but 2×2×4 k-points changed 7 polarisations by 0.2% at most.", "Another quasi-random arrangement of the dopants changed 12 uniform barriers by 4% on average, and 19 meV per formula unit at most."], "starting_state": {"r²SCAN+rVV10": {"a_A": 3.159, "c_A": 5.4, "c_over_a": 1.709, "mean_u": 0.3642, "least_and_most_buckling_of_a_column_A": [0.64, 0.77], "volume_per_cation_site_A3": 23.33, "by_element": {"Zn": {"coordination": 4.0, "bond_A": 1.952, "bader_charge_e": 1.29}, "Cd": {"coordination": 4.0, "bond_A": 2.148, "bader_charge_e": 1.21}, "O": {"coordination": 3.9, "bond_A": 1.96, "bader_charge_e": -1.28}}, "mean_stress_in_the_plane_GPa": -6.3}, "gap_eV": {"r²SCAN+rVV10": 0.99, "HSE06": 2.3}}, "uniform_reversal": {"by the layered hexagonal structure": {"motion": "Each buckled layer flattens, and buckles the other way.", "barrier_meV_per_formula_unit": {"r²SCAN+rVV10": 375.2, "r²SCAN": 361.4, "PBEsol": 345.3, "LDA": 377.5, "HSE06": 380.9}, "polarisation_uC_per_cm2": {"r²SCAN+rVV10": 97.2, "r²SCAN": 96.1, "PBEsol": 97.1, "LDA": 100.3}, "steepest_slope_as_a_field_there_and_back_MV_per_cm": {"r²SCAN": [53.5, 44.5]}, "reversed_state's_energy_meV_per_formula_unit": {"r²SCAN+rVV10": 0.0, "r²SCAN": 0.0, "PBEsol": 0.0, "LDA": 0.0}, "no_field": "In r²SCAN+rVV10, PBEsol and LDA the band takes another way, or is too irregular for one.", "r²SCAN+rVV10": {"anions'_mean_travel_against_the_cations_A": 1.467, "effective_charge_of_an_anion_over_that_travel_e": -1.93, "images": {"charge_switched_uC_per_cm2": [0.0, 0.3, 0.7, 1.1, 2.8, 8.0, 18.9, 33.8, 48.6, 65.1, 83.6, 91.3, 91.9, 92.3, 93.8, 96.7, 104.2, 113.2, 127.4, 142.5, 157.8, 172.8, 185.8, 191.5, 193.3, 194.0, 194.4], "energy_meV_per_formula_unit": [0.0, 3.5, 10.1, 18.6, 38.4, 71.0, 136.8, 232.4, 311.9, 362.9, 373.6, 372.9, 372.0, 369.6, 368.6, 369.1, 372.8, 375.7, 363.7, 317.4, 237.9, 143.4, 68.6, 33.1, 13.1, 3.7, 0.0], "largest_force_left_eV_per_A": 0.12}}, "top": {"r²SCAN+rVV10": {"a_A": 3.159, "c_A": 5.499, "c_over_a": 1.741, "mean_u": 0.5271, "least_and_most_buckling_of_a_column_A": [-0.15, -0.13], "volume_per_cation_site_A3": 23.76, "by_element": {"Zn": {"coordination": 3.3, "bond_A": 1.883, "bader_charge_e": 1.27}, "Cd": {"coordination": 4.2, "bond_A": 2.161, "bader_charge_e": 1.25}, "O": {"coordination": 3.2, "bond_A": 1.889, "bader_charge_e": -1.27}}, "mean_stress_in_the_plane_GPa": -14.8}, "gap_eV": {"r²SCAN+rVV10": 1.0, "HSE06": 2.27}}}}, "lowest_free_path_found": {"search": "PET-MAD relaxed 10 paths, towards 1 reversed state. The one that was kept, by its r²SCAN+rVV10 top, began as the route by the layered hexagonal structure, taken by single columns. It has 21 high summits in PET-MAD, of which r²SCAN+rVV10 refined 1.", "barrier_meV_per_formula_unit": {"r²SCAN+rVV10": 76.4, "r²SCAN": 68.6, "PBEsol": 65.8, "LDA": 75.3, "HSE06": 61.0}, "r²SCAN+rVV10": {"barrier_eV_per_cell": 3.67, "barrier_over_the_lowest_uniform_one": 0.2, "columns_at_the_top": {"under a fifth of the way": 8, "on their way": 1, "over four fifths of the way": 15}}, "top": {"r²SCAN+rVV10": {"a_A": 3.159, "c_A": 5.544, "c_over_a": 1.755, "mean_u": 0.5465, "least_and_most_buckling_of_a_column_A": [-0.83, 0.85], "volume_per_cation_site_A3": 23.96, "by_element": {"Zn": {"coordination": 3.9, "bond_A": 1.946, "bader_charge_e": 1.29}, "Cd": {"coordination": 4.0, "bond_A": 2.148, "bader_charge_e": 1.22}, "O": {"coordination": 3.9, "bond_A": 1.954, "bader_charge_e": -1.28}}, "mean_stress_in_the_plane_GPa": -7.1}, "gap_eV": {"r²SCAN+rVV10": 0.95, "HSE06": 2.28}}}, "changes": {"from": "ZnO with Cd on 8.33% of the cation sites, as a (0001) film at 0% biaxial strain", "the barrier to uniform reversal by the layered hexagonal structure, in meV per formula unit": {"r²SCAN+rVV10": 129.7, "r²SCAN": 118.4, "PBEsol": 103.9, "LDA": 114.9, "HSE06": 101.2, "methods_agree_on_the_sign": "yes"}, "the barrier on the lowest free path found, in meV per formula unit": {"r²SCAN+rVV10": 11.5, "r²SCAN": 9.4, "PBEsol": 8.6, "LDA": 10.6, "HSE06": 5.0, "methods_agree_on_the_sign": "yes"}, "the polarisation that reverses by the layered hexagonal structure, in μC/cm²": {"r²SCAN+rVV10": 13.9, "r²SCAN": 13.3, "PBEsol": 13.5, "LDA": 14.2, "methods_agree_on_the_sign": "yes"}}, "r²SCAN+rVV10_structure_at_the_top_by_the_layered_hexagonal_structure": {"cell_A": [[9.477, 0.0, 0.0], [0.0, 10.943, 0.0], [0.0, 0.0, 10.999]], "fractional_positions": {"Zn": "0.9994 0.0113 0.0093; 0.1703 0.2589 0.9416; 0.0022 0.1893 0.2225; 0.1682 0.4195 0.1579; 0.9870 0.0084 0.4539; 0.1491 0.2305 0.4581; 0.9932 0.1614 0.7437; 0.1650 0.4110 0.6898; 0.0054 0.5137 0.9167; 0.1644 0.7641 0.9593; 0.0127 0.6605 0.1888; 0.1641 0.9218 0.2288; 0.9846 0.4794 0.4488; 0.1585 0.7420 0.4256; 0.9981 0.6638 0.6697; 0.1552 0.9171 0.7148; 0.3232 0.0113 0.9747; 0.5126 0.2575 0.9654; 0.3299 0.1665 0.2326; 0.4912 0.4032 0.1939; 0.4920 0.2410 0.4732; 0.3211 0.1647 0.7021; 0.3360 0.5113 0.9298; 0.4997 0.7530 0.9803; 0.3374 0.6646 0.1986; 0.4921 0.9215 0.2138; 0.5209 0.7398 0.4481; 0.3361 0.6790 0.6959; 0.5001 0.9165 0.7726; 0.6680 0.0114 0.0007; 0.8276 0.2582 0.9626; 0.6727 0.1715 0.2530; 0.8328 0.4038 0.1972; 0.6570 0.9855 0.4755; 0.8255 0.2401 0.5139; 0.6604 0.1454 0.7219; 0.8298 0.4193 0.7186; 0.6713 0.5166 0.9304; 0.8368 0.7703 0.9388; 0.8334 0.9189 0.2195; 0.6733 0.4857 0.4412; 0.8512 0.7460 0.4380; 0.6565 0.6955 0.6892; 0.8378 0.9173 0.7108", "Cd": "0.3430 0.9692 0.4978; 0.5149 0.4223 0.6965; 0.3172 0.4912 0.4377; 0.6900 0.6582 0.1914", "O": "0.9993 0.0197 0.2159; 0.1747 0.2462 0.1721; 0.9985 0.1546 0.5389; 0.1349 0.3864 0.4014; 0.9970 0.9911 0.7750; 0.1633 0.2551 0.7548; 0.9962 0.1730 0.9547; 0.1698 0.4306 0.9743; 0.9893 0.4975 0.1656; 0.1690 0.7483 0.2352; 0.0079 0.6438 0.4803; 0.1437 0.9116 0.4433; 0.0066 0.5017 0.7274; 0.1664 0.7555 0.6774; 0.0020 0.6881 0.9056; 0.1709 0.9205 0.0283; 0.3362 0.0020 0.2731; 0.4943 0.2509 0.2721; 0.3179 0.1645 0.5077; 0.5105 0.4112 0.4903; 0.3305 0.9931 0.7232; 0.5011 0.2320 0.6943; 0.3440 0.1756 0.9550; 0.5004 0.4218 0.9241; 0.3315 0.4949 0.2241; 0.4995 0.7583 0.1805; 0.3434 0.6823 0.4307; 0.5328 0.8785 0.5493; 0.3176 0.5114 0.6678; 0.4938 0.7403 0.7757; 0.3229 0.6690 0.9919; 0.4956 0.9281 0.9649; 0.6606 0.0047 0.2166; 0.8418 0.2602 0.2879; 0.6632 0.1523 0.4674; 0.8253 0.4126 0.5201; 0.6825 0.9910 0.7872; 0.8201 0.2450 0.7160; 0.6710 0.1841 0.0349; 0.8380 0.4204 0.9234; 0.6618 0.4695 0.1549; 0.8685 0.7533 0.2540; 0.6809 0.6513 0.4168; 0.8266 0.9173 0.4325; 0.6845 0.5359 0.7447; 0.8303 0.7611 0.6505; 0.6812 0.6792 0.9873; 0.8333 0.9166 0.0254"}}, "run_times": ["one route's r²SCAN+rVV10 relaxations and elastic bands in our DFT code, with starts and steps from PET-MAD (96 atoms): 3,411 s on 8 vCPUs (AMD EPYC 9755).", "a search for paths with PET-MAD, and its r²SCAN+rVV10 saddles in our DFT code, 2 runs (96 atoms): 2,033 to 6,037 s each on 16 vCPUs (AMD EPYC 9755, Intel Xeon 6975P-C).", "r²SCAN+rVV10 single points in our DFT code, with a search for lower electronic states and Bader charges (96 atoms): 901 s on 8 vCPUs (AMD EPYC 9755).", "the phases, bands and saddle relaxed again in r²SCAN, in our DFT code, with steps from PET-MAD (96 atoms): 1,165 s on 8 vCPUs (AMD EPYC 9755).", "r²SCAN single points in our DFT code, with a search for lower electronic states (96 atoms): 174 s on 8 vCPUs (AMD EPYC 9755).", "the phases, bands and saddle relaxed again in PBEsol, in our DFT code, with steps from PET-MAD (96 atoms): 985 s on 8 vCPUs (AMD EPYC 9755).", "PBEsol single points in our DFT code, with a search for lower electronic states (96 atoms): 548 s on 8 vCPUs (AMD EPYC 9755).", "the phases, bands and saddle relaxed again in LDA, in our DFT code, with steps from PET-MAD (96 atoms): 2,989 s on 8 vCPUs (AMD EPYC 9755).", "LDA single points in our DFT code, with a search for lower electronic states (96 atoms): 554 s on 8 vCPUs (AMD EPYC 9755).", "HSE06 single points in our DFT code, with a search for lower electronic states (96 atoms): 31 s on one H100.", "r²SCAN+rVV10 single points in our DFT code, with a search for lower electronic states and Berry phases (96 atoms): 524 s on 8 vCPUs (AMD EPYC 9755).", "r²SCAN single points in our DFT code, with a search for lower electronic states and Berry phases (96 atoms): 453 s on 8 vCPUs (AMD EPYC 9755).", "PBEsol single points in our DFT code, with a search for lower electronic states and Berry phases (96 atoms): 407 s on 8 vCPUs (AMD EPYC 9755).", "LDA single points in our DFT code, with a search for lower electronic states and Berry phases (96 atoms): 342 s on 8 vCPUs (AMD EPYC 9755)."]}